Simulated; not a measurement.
{"material": "amorphous SiO₂/largely crystalline HfO₂ with an oxide layer of 50% P and 50% Y", "family": "dipole layers between amorphous silica and largely crystalline hafnia", "design": {"dopant": "P", "codopant": "Y", "share": 50}, "added_cations_1e14_per_cm2": {"P": 3.63, "Y": 3.63}, "method": "Learned potentials made this structure. NEP89 quenched the two films, and PET-MAD relaxed them, and then, with every mass set to 25 u, melted the middle of the stack at 5000 K, held it at 3200 K for 4.5 ps, cooled it to 1400 K in 9 ps and then to 100 K, and relaxed it. r²SCAN at 500 eV (PAW, Γ point, dipole correction) then relaxed it for up to 12 steps, towards 0.12 eV/Å. Atoms tagged 0 stayed where the potentials put them, and those tagged 2 moved as one body. A threshold shift is the vacuum step of a blank, which is the same stack with a layer of HfO₂, less this stack's. In trials with P alone, no chain of bonds joined the silica to the hafnia in 3 of 16 cells. The shift of such a cell is that of two separate faces with the oxide between them, and not of a bonded gate stack.", "check_against_measurements": "This method missed its check: for six elements, differences between mean shifts were 0.32 V off, where 0.25 was allowed and predicting no change gives 0.44. That supports a large change's direction, and not its size. The other quantities are unchecked. No measured shift was compared for P. Measured with Y alone, in other stacks: −0.14 V for 0.1 nm of its oxide, and −0.22 V for 0.7 nm (Zheng et al., IEEE Transactions on Electron Devices, 2022).", "limits": "There is no silicon channel, gate metal or fixed charge, and the layer was put at the interface by hand. The potentials have no explicit long-range electrostatics. PET-MAD's energies favour large dipoles more than r²SCAN's do, so it probably exaggerates differences between layers. The slab's free faces can set its gap.", "note": "This is one small glass. Its step scatters by about 0.8 V from glass to glass, so only the mean of many is a prediction. A state's shares are as the DFT code divides it among the atoms, and another division would give other shares.", "caution": "Some of these results are doubtful; see the notes after them.", "zero_of_the_shifts": "The blank only adds HfO₂ to HfO₂, which should shift nothing, yet its vacuum step lies 0.26 ± 0.05 V from that of the stack with no layer, for an unknown cause. So the zero of these shifts is unsure by about that much, and those from the blank were mostly more negative than the measured ones.", "threshold_shift_of_all_cells_V": {"mean": -0.352, "standard_error": 0.103, "cells": 126, "mean_from_the_stack_with_no_layer": -0.091}, "r2SCAN": {"vacuum_step_hafnia_less_silica_eV": -1.987, "slab_gap_eV": 4.128, "highest_filled_state_shares": {"O": 0.96, "Si": 0.03, "Hf": 0.0, "Y": 0.02, "P": 0.0}, "lowest_empty_state_shares": {"O": 0.41, "Si": 0.0, "Hf": 0.59, "Y": 0.0, "P": 0.0}, "threshold_shift_V": 0.394, "largest_force_left_eV_per_angstrom": 0.125, "dopants": {"P": {"effective_coordination_number": 3.92, "oxygen_bond_angstrom": 1.538, "share_of_its_oxygens_on_Si": 0.07, "share_of_its_oxygens_on_Hf": 0.4}, "Y": {"effective_coordination_number": 4.72, "oxygen_bond_angstrom": 2.209, "share_of_its_oxygens_on_Si": 0.28, "share_of_its_oxygens_on_Hf": 0.39}}, "Si_O_Si_bridges": 43, "oxygens_on_one_Si": 10, "O_O_bonds": 0}, "structure_from_the_learned_potentials": {"cell_angstrom": [10.5, 10.5, 30.0], "elements": "O O O Si O Si O Si O O O Si Si O Si O Si O O Si O O O Si Si O O O Si Si O Si O Si O Si O Si O Si O O Si O Si O O O O Si O O O O O O O O O O Si O Si O Si O O O O O Si O O O O O Hf O Hf Hf Hf Hf O O O O Hf O O Hf O O Hf O O Hf O O Hf O O O Hf O O O O Hf O Hf Hf O O O Hf O Hf O Hf O Hf O O Hf O O O O O O O O O O Hf Hf O Hf O Hf O O Hf O Y O O O O P O O Y P O O O P O Y O P O O O O O Y", "tags": "000101100101110000010110110111000110101010011011010010101100001101010001111121112211212122222212221121112121221222111212111222212112112122122112111111111111111111111111", "positions_angstrom": [[5.747, 2.725, 7.748], [1.735, 3.892, 5.78], [0.318, 4.396, 7.926], [6.248, 3.077, 9.289], [6.294, 5.914, 7.608], [3.629, 4.236, 10.732], [2.674, 4.756, 9.493], [0.259, 4.372, 6.299], [9.318, 0.576, 5.518], [0.08, 5.193, 17.916], [5.131, 6.697, 5.512], [9.606, 9.698, 10.738], [1.059, 4.905, 9.333], [9.661, 0.697, 10.072], [8.843, 1.992, 6.178], [10.344, 5.91, 5.896], [7.461, 5.685, 8.71], [9.013, 8.357, 6.158], [1.593, 8.544, 7.882], [6.843, 8.092, 10.56], [6.5, 4.325, 5.557], [5.658, 8.885, 9.792], [0.549, 1.94, 12.36], [5.953, 2.95, 6.159], [1.463, 8.035, 9.419], [6.386, 8.026, 12.112], [3.918, 0.04, 8.745], [0.452, 4.056, 10.612], [6.267, 9.279, 13.187], [4.207, 8.935, 9.093], [9.634, 3.344, 5.688], [9.035, 6.769, 6.36], [1.346, 0.962, 8.55], [1.253, 3.34, 11.892], [6.0, 2.668, 12.806], [6.416, 5.857, 5.979], [0.422, 8.888, 10.305], [2.049, 9.017, 6.399], [6.779, 1.923, 10.328], [10.226, 0.905, 8.581], [7.105, 6.581, 10.015], [4.352, 7.884, 7.851], [3.193, 3.701, 6.508], [0.883, 6.524, 9.448], [9.502, 6.43, 17.631], [0.735, 9.336, 5.542], [2.972, 8.333, 9.997], [3.844, 5.276, 11.954], [9.304, 1.963, 7.747], [6.904, 1.665, 11.96], [8.743, 6.346, 7.933], [9.842, 10.011, 7.854], [1.395, 4.288, 13.183], [4.4, 3.028, 5.595], [8.252, 8.896, 10.41], [3.531, 5.275, 6.989], [5.02, 3.807, 10.032], [2.754, 2.97, 11.334], [7.236, 1.981, 5.843], [2.794, 10.474, 6.507], [9.833, 9.723, 6.254], [7.792, 6.409, 5.404], [9.793, 1.097, 12.879], [8.439, 1.924, 12.582], [3.943, 6.858, 6.615], [9.691, 10.086, 12.315], [7.516, 4.09, 9.027], [10.175, 7.809, 18.212], [2.828, 7.73, 5.802], [3.059, 2.506, 7.63], [2.815, 0.906, 7.86], [6.617, 0.105, 12.294], [2.224, 1.298, 20.659], [7.373, 0.265, 18.629], [5.02, 3.262, 17.51], [3.795, 9.995, 18.968], [0.427, 5.6, 24.165], [5.469, 8.174, 20.83], [9.346, 4.106, 19.422], [0.265, 1.451, 20.299], [2.178, 8.264, 23.06], [7.426, 5.6, 24.165], [0.86, 3.586, 19.91], [0.483, 10.198, 19.228], [7.427, 6.853, 22.581], [5.778, 2.87, 20.935], [9.176, 8.264, 23.063], [7.436, 8.164, 18.957], [7.424, 4.129, 22.777], [5.673, 3.013, 23.067], [0.425, 9.379, 22.777], [9.175, 4.452, 24.592], [7.428, 0.348, 24.171], [7.424, 1.602, 22.589], [9.858, 2.188, 18.425], [0.426, 0.347, 24.171], [5.681, 9.701, 24.593], [2.176, 4.45, 24.595], [1.945, 4.668, 18.684], [5.904, 5.723, 20.2], [7.429, 9.381, 22.774], [2.226, 6.572, 19.21], [7.708, 6.711, 20.455], [9.268, 10.449, 16.724], [5.671, 1.645, 24.544], [3.687, 4.622, 19.756], [2.174, 6.893, 24.533], [9.115, 9.314, 19.285], [5.676, 6.895, 24.535], [3.925, 5.6, 24.163], [5.565, 3.976, 19.364], [3.923, 4.127, 22.775], [9.174, 9.699, 24.595], [9.178, 1.643, 24.544], [5.778, 9.325, 18.993], [9.089, 8.17, 20.907], [8.266, 1.676, 17.386], [2.173, 1.64, 24.546], [8.476, 7.189, 14.329], [5.673, 4.454, 24.589], [3.639, 10.488, 20.885], [7.444, 2.989, 18.934], [5.681, 0.259, 20.568], [2.174, 3.01, 23.07], [0.426, 6.852, 22.58], [3.926, 6.853, 22.58], [2.178, 9.698, 24.59], [7.697, 2.7, 15.902], [9.178, 6.893, 24.537], [9.009, 0.298, 20.664], [2.666, 8.547, 20.844], [0.426, 1.6, 22.588], [2.644, 3.756, 16.993], [4.59, 7.453, 18.442], [9.174, 3.012, 23.069], [3.982, 6.749, 20.375], [3.923, 1.601, 22.588], [5.679, 8.264, 23.061], [9.1, 2.722, 20.957], [3.928, 0.347, 24.171], [3.931, 9.38, 22.777], [8.284, 5.754, 18.529], [7.346, 1.471, 20.516], [0.426, 4.127, 22.778], [6.591, 3.83, 14.435], [10.026, 0.804, 14.526], [9.012, 5.328, 20.89], [5.527, 9.004, 16.888], [4.732, 6.644, 15.983], [10.39, 10.334, 15.684], [4.363, 3.938, 15.164], [1.729, 9.253, 13.66], [1.905, 8.697, 18.592], [0.865, 8.097, 14.1], [7.423, 8.847, 14.261], [10.247, 7.474, 13.247], [9.03, 6.595, 16.124], [4.529, 7.815, 16.876], [1.694, 6.99, 14.713], [3.024, 5.378, 13.898], [10.335, 8.81, 15.22], [3.936, 3.109, 16.409], [4.845, 9.483, 13.893], [3.769, 1.66, 16.012], [3.124, 8.483, 16.649], [7.502, 5.642, 13.864], [1.265, 0.072, 16.232], [3.298, 10.171, 15.104]]}, "structure_after_r2SCAN": {"cell_angstrom": [10.5, 10.5, 30.0], "elements": "O O O Si O Si O Si O O O Si Si O Si O Si O O Si O O O Si Si O O O Si Si O Si O Si O Si O Si O Si O O Si O Si O O O O Si O O O O O O O O O O Si O Si O Si O O O O O Si O O O O O Hf O Hf Hf Hf Hf O O O O Hf O O Hf O O Hf O O Hf O O Hf O O O Hf O O O O Hf O Hf Hf O O O Hf O Hf O Hf O Hf O O Hf O O O O O O O O O O Hf Hf O Hf O Hf O O Hf O Y O O O O P O O Y P O O O P O Y O P O O O O O Y", "tags": "000101100101110000010110110111000110101010011011010010101100001101010001111121112211212122222212221121112121221222111212111222212112112122122112111111111111111111111111", "positions_angstrom": [[5.747, 2.725, 7.748], [1.735, 3.892, 5.78], [0.318, 4.396, 7.926], [6.229, 3.096, 9.252], [6.294, 5.914, 7.608], [3.599, 4.217, 10.701], [2.65, 4.763, 9.473], [0.259, 4.372, 6.299], [9.318, 0.576, 5.518], [-0.338, 5.28, 17.387], [5.131, 6.697, 5.512], [9.576, 9.713, 10.689], [1.04, 4.926, 9.315], [9.645, 0.72, 10.057], [8.843, 1.992, 6.178], [10.344, 5.91, 5.896], [7.461, 5.685, 8.71], [9.013, 8.357, 6.158], [1.593, 8.544, 7.882], [6.868, 8.101, 10.49], [6.5, 4.325, 5.557], [5.622, 8.868, 9.824], [0.444, 1.97, 12.282], [5.953, 2.95, 6.159], [1.449, 8.052, 9.42], [6.549, 8.057, 12.093], [3.918, 0.04, 8.745], [0.399, 4.069, 10.556], [6.077, 9.364, 13.059], [4.186, 8.933, 9.09], [9.634, 3.344, 5.688], [9.035, 6.769, 6.36], [1.346, 0.962, 8.55], [1.187, 3.36, 11.832], [5.753, 2.603, 12.521], [6.416, 5.857, 5.979], [0.421, 8.929, 10.306], [2.049, 9.017, 6.399], [6.74, 1.86, 10.167], [10.226, 0.905, 8.581], [7.1, 6.575, 10.011], [4.352, 7.884, 7.851], [3.193, 3.701, 6.508], [0.865, 6.545, 9.458], [9.094, 6.513, 17.073], [0.735, 9.336, 5.542], [2.958, 8.332, 10.002], [3.832, 5.267, 11.909], [9.304, 1.963, 7.747], [6.784, 1.657, 11.788], [8.743, 6.346, 7.933], [9.842, 10.011, 7.854], [1.288, 4.326, 13.096], [4.4, 3.028, 5.595], [8.254, 8.904, 10.265], [3.531, 5.275, 6.989], [4.996, 3.814, 9.994], [2.692, 2.966, 11.292], [7.236, 1.981, 5.843], [2.794, 10.474, 6.507], [9.833, 9.723, 6.254], [7.792, 6.409, 5.404], [9.627, 1.191, 12.74], [8.286, 2.015, 12.413], [3.943, 6.858, 6.615], [9.511, 10.15, 12.254], [7.516, 4.09, 9.027], [9.746, 7.889, 17.67], [2.828, 7.73, 5.802], [3.059, 2.506, 7.63], [2.815, 0.906, 7.86], [6.55, 0.104, 12.137], [1.797, 1.424, 20.102], [6.878, 0.383, 18.082], [4.525, 3.136, 17.115], [3.354, 10.068, 18.405], [-0.03, 5.69, 23.598], [5.03, 8.262, 20.268], [8.913, 4.215, 18.887], [-0.169, 1.546, 19.761], [1.721, 8.354, 22.493], [6.968, 5.691, 23.598], [0.423, 3.696, 19.401], [0.067, 10.256, 18.791], [6.97, 6.943, 22.014], [5.314, 2.947, 20.385], [8.719, 8.354, 22.496], [6.998, 8.274, 18.388], [6.967, 4.219, 22.21], [5.216, 3.103, 22.5], [-0.032, 9.469, 22.21], [8.717, 4.543, 24.025], [6.97, 0.438, 23.604], [6.967, 1.692, 22.022], [9.452, 2.28, 17.896], [-0.031, 0.437, 23.604], [5.223, 9.791, 24.025], [1.719, 4.54, 24.027], [1.504, 4.76, 18.162], [5.468, 5.808, 19.668], [6.972, 9.472, 22.206], [1.811, 6.667, 18.638], [7.263, 6.815, 19.883], [8.907, 10.428, 16.451], [5.214, 1.735, 23.976], [3.253, 4.719, 19.222], [1.717, 6.983, 23.965], [8.684, 9.419, 18.716], [5.219, 6.986, 23.967], [3.468, 5.69, 23.596], [5.126, 4.058, 18.846], [3.465, 4.217, 22.207], [8.717, 9.789, 24.028], [8.72, 1.733, 23.976], [5.349, 9.43, 18.449], [8.632, 8.259, 20.346], [7.857, 1.757, 16.883], [1.716, 1.73, 23.978], [8.057, 7.295, 13.806], [5.216, 4.545, 24.022], [3.189, 10.58, 20.316], [7.017, 3.091, 18.388], [5.224, 0.34, 20.038], [1.717, 3.1, 22.502], [-0.032, 6.942, 22.012], [3.469, 6.943, 22.012], [1.721, 9.788, 24.023], [7.314, 2.796, 15.425], [8.721, 6.984, 23.97], [8.541, 0.394, 20.094], [2.232, 8.635, 20.282], [-0.032, 1.69, 22.02], [2.238, 3.868, 16.476], [4.229, 7.488, 17.889], [8.717, 3.102, 22.501], [3.542, 6.831, 19.818], [3.466, 1.691, 22.02], [5.222, 8.354, 22.493], [8.649, 2.811, 20.402], [3.471, 0.438, 23.603], [3.473, 9.47, 22.209], [7.859, 5.865, 17.97], [6.895, 1.558, 19.959], [-0.031, 4.217, 22.21], [6.224, 3.963, 14.007], [9.785, 0.942, 14.403], [8.538, 5.412, 20.353], [5.05, 9.115, 16.336], [4.369, 6.72, 15.429], [10.061, 10.328, 15.443], [4.069, 3.985, 14.808], [1.419, 9.223, 13.323], [1.452, 8.796, 18.025], [0.475, 8.123, 13.752], [7.065, 8.979, 14.284], [9.896, 7.555, 12.819], [8.664, 6.632, 15.556], [4.128, 7.871, 16.355], [1.201, 7.0, 14.435], [2.815, 5.591, 13.743], [9.939, 8.89, 14.809], [3.503, 3.129, 15.958], [4.534, 9.493, 13.45], [3.237, 1.723, 15.486], [2.711, 8.462, 16.12], [7.146, 5.711, 13.385], [0.937, -0.071, 16.029], [2.971, 10.198, 14.658]]}, "notes_on_the_results": {"known_limit": "The melt's height was fixed by an assumed volume for each oxide, mostly near its crystal's, so the added thickness largely repeats that input, and says little about which volumes suit a glass. Also, the blank's own HfO₂ opens about two Si–O–Si bridges a cell, and leaves about four more oxygens on one Si, so a gain in bridges against the blank needn't mean that a layer makes any. "}, "run_times": ["melt and quench of 2 cells with the learned potential PET-MAD, 64 runs (168 atoms): 2,067 to 4,628 s each on 4 vCPUs (AMD EPYC, Intel Xeon).", "r²SCAN relaxation, 128 runs (168 atoms): 126 to 1,154 s each on 16 vCPUs (AMD EPYC, Intel Xeon).", "HSE06 single point, 4 runs (168 atoms): 426 to 1,003 s each on 16 vCPUs (AMD EPYC, Intel Xeon)."]}